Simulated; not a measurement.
{"title": "CH₃F breaking its C–F bond, on bare GaAs(110)", "sort": "an etchant's dissociation", "process": "chemical etching, by neutral molecules or atoms in a vacuum, with no ions, light or solvent", "equation": "the surface + CH₃F(g) → CH₃ (on 1 As) + F (on 1 Ga)", "notation": "A star marks an atom that is bound to the rest of the solid, a dot a dangling bond, and (g) one molecule or atom in the gas.", "surface": "bare GaAs(110).", "molecules": ["CH₃F, fluoromethane"], "series": [{"series": "A molecule breaks one of its bonds on a bare surface (the surface: bare GaAs(110))", "what_changes": "the etchant", "here": "CH₃F"}, {"series": "A molecule breaks one of its bonds on a bare surface (the etchant: CH₃F)", "what_changes": "the surface and its site", "here": "bare GaAs(110)"}], "method": {"slab": "The slab was cut from the bulk crystal, with 5 atomic layers and a bare, relaxed back. The lowest 2 are held. For this record DFT relaxed all but the 24 held atoms of the slab's 60 (Ga₃₀As₃₀), in a periodic cell of 11.98 by 11.30 Å at 90° (1.35 nm²) that is 25 Å high. The cell's sides and the held atoms' places were set beforehand, with our DFT code, another plane-wave PAW code.", "dft": "Plane-wave PAW DFT in VASP 6.6.1, with a cutoff of 500 eV, a 2×2 mesh of k-points shifted from Γ by 0.5 and 0.5 of a step, Gaussian smearing of 0.01 eV and a dipole correction. Each gas is one molecule in a box, at the same cutoff. The PAW datasets are VASP's As_GW, As_d, C_GW_new, F_GW_new, Ga_d and H_GW, whose projectors are applied in real space on slabs. Of an element's two, the one with the d shell as valence is for its atoms in the bonds that the search named, those that leave, those bound to N, O or F before the step, and a gas's. Structures were converged on r²SCAN+rVV10's own forces, to 0.045 eV/Å unless a doubt says otherwise, by our optimiser, in which a learned potential only chooses the next point. Each energy is then a single point from a fresh start, with its total moment held at a whole number. Where a closed shell on a slab had orbitals that polarise easily, or a narrow gap, a start with opposed moments was tried too, and a triplet if that won, if the gap was narrow or, in r²SCAN+rVV10, if one atom had filled and empty levels close together. A molecule with a small gap was tried at other total moments. Other methods began from r²SCAN+rVV10's moments, and on a slab kept an open shell's total. The lowest state is given, and that search can miss a lower one. The values in HSE06-D3(BJ), rev-vdW-DF2 and RPBE are such single points on r²SCAN+rVV10's structures, and not those methods' own minima or saddles. RPBE has no dispersion term, so can put a state that dispersion binds, as it does a large adsorbed molecule, far too high. Short launches in RPBE start each run, seed its spins, and print the charges of r²SCAN+rVV10's orbitals, which they then hold still. Their energies and forces, of which VASP can warn, aren't used. HSE06's exact exchange is on VASP's coarser grid (PRECFOCK = Fast), which by an estimate puts about 1% of such cases off by 0.02 to 0.05 eV, or over 10% of a small value.", "search": "Paths were searched with the potential PET-MAD (PET-MAD-S 1.6, learned from r²SCAN without spin), with D3(BJ) added. From 4 choices of reacting atoms it relaxed 102 poses with the bonds half made, tried to climb from 16 of them to saddles, and drove the bonds from 10 other starts, and found 26 paths, repeats included. The choices were of these sorts: with only F drawn to Ga; with F drawn to Ga and C to As; with F drawn to Ga and C to Ga. 5 of the lowest paths were then tried in DFT. The record gives one that runs downhill from the gas if there is one, and otherwise the lowest, preferring those without side reactions. Each saddle has a negative curvature in DFT, and was followed down on both sides. A lower path, or another reaction altogether, may exist. Any barrier between the gas and the path's start wasn't searched for in DFT. Beside those counts, a second search from 39 new starts, with another learned potential, offered DFT two further paths. The path that is given came from it. The lowest product was sought from poses of the whole gas, and then by 197 relaxations in another learned potential, with the fragments set down at random sites or as in like cases' products. DFT relaxed 4 of the forms that those searches gave. The times that are listed leave out those searches' runs on the potentials.", "zero_point_terms": "They are harmonic, from the vibrations of 13 atoms at and around the reacting bonds, with all the others held. DFT's are from central differences of 0.03 Å, which soften the turning of an X–H, so that a free H₂'s or HF's reads up to about 200i cm⁻¹. "}, "known_errors": ["This sort of step hasn't been checked against measurements. Where 17 saddles from the same search were set against experiments, mostly for small molecules on silicon and metals, r²SCAN+rVV10's energy from the gas was off by 0.38 eV on average (70% of their mean size), and too low in 16. These checks, and any counts of repeated searches, are from calculations in our DFT code, another code. The quickest 26 of 28 steps that were searched afresh in both codes had the same sort of outcome, though in one a search found only a part of the path. Their r²SCAN+rVV10 barriers and other energies differed by a mean 0.018 eV (under 2%), and by at most 0.05 eV but for two reaction energies (0.13 and 0.28 eV), whose searches probably found different products. The other 2 weren't compared.", "In a random 44 steps with a whole barrier, a harder search from another seed moved that by a mean 0.04 eV (3%), and lowered no highest saddle by over 0.05 eV, but in two it found only a barrier 0.3 or 0.5 eV (5 or 48%) higher. Of eight with a partial or stray path, it lowered one by 1.05 eV (75% of those barriers' mean). Of 11 with no barrier, it gave a saddle in one. ", "Energies are electronic ones, extrapolated to no smearing, with no zero-point, thermal or entropy terms and no spin–orbit coupling. They hold for this slab and coverage, and the slab's size wasn't varied for this case.", "The usual search tries only some starts, at nearby pairs of sites, so for a dissociation it can miss a much easier route, such as an attack from another side or by a farther atom."], "reacting_bonds": {"mechanism_searched": "One C–F bond parts. The halves were drawn towards open atoms of the surface, but are free to end anywhere, or to part further.", "site_and_mechanism": "with F drawn to Ga and C to As", "bonds_to_break": ["F65–C61"], "pairs_that_the_search_drew_together": ["Ga49–F65", "As56–C61"]}, "outcome": "One saddle was found on the path. The lowest product found with no other bond of the gas parted is another form of CH₃ (on 1 As) + F (on 1 Ga).", "values": [{"quantity": "barrier", "definition": "The energy of the saddle less that of the path's start.", "eV": {"r²SCAN+rVV10": 0.65, "HSE06-D3(BJ)": 0.81, "rev-vdW-DF2": 0.65, "RPBE": 0.91}, "agreement": "The slab's 3 methods with dispersion span 0.16 eV, or 25% of r²SCAN+rVV10's value.", "zero_point_term_to_add_eV": {"r²SCAN+rVV10": -0.03}}, {"quantity": "saddle's energy from the gas", "definition": "The energy of the saddle less that of the reactants apart. It's negative where the saddle lies below the gas's level.", "eV": {"r²SCAN+rVV10": 0.2, "HSE06-D3(BJ)": 0.42, "rev-vdW-DF2": 0.31, "RPBE": 0.97}, "agreement": "The slab's 3 methods with dispersion agree on the sign, and span 0.22 eV, or 110% of r²SCAN+rVV10's value. RPBE, without dispersion, has the same sign as r²SCAN+rVV10.", "zero_point_term_to_add_eV": {"r²SCAN+rVV10": -0.01}}, {"quantity": "reverse barrier", "definition": "The energy of the saddle less that of the path's end.", "eV": {"r²SCAN+rVV10": 1.73, "HSE06-D3(BJ)": 1.9, "rev-vdW-DF2": 1.67, "RPBE": 1.84}, "agreement": "The slab's 3 methods with dispersion span 0.23 eV, or 13% of r²SCAN+rVV10's value.", "zero_point_term_to_add_eV": {"r²SCAN+rVV10": 0.0}}, {"quantity": "largest rise", "definition": "Each method's own largest rise from one state to a later one, between the reactants and the products, among the states that it calculated. In r²SCAN+rVV10 it's from the path's start to the saddle.", "eV": {"r²SCAN+rVV10": 0.65, "HSE06-D3(BJ)": 0.81, "rev-vdW-DF2": 0.65, "RPBE": 0.97}, "agreement": "The slab's 3 methods with dispersion span 0.16 eV, or 25% of r²SCAN+rVV10's value.", "zero_point_term_to_add_eV": {"r²SCAN+rVV10": -0.03}}, {"quantity": "adsorption energy", "definition": "The energy of the path's start less that of the reactants apart. It's negative where the gas binds, before it reacts. Only places near the reacting sites were searched.", "eV": {"r²SCAN+rVV10": -0.46, "HSE06-D3(BJ)": -0.39, "rev-vdW-DF2": -0.34, "RPBE": 0.06}, "agreement": "The slab's 3 methods with dispersion agree on the sign, and span 0.12 eV, or 26% of r²SCAN+rVV10's value. RPBE, without dispersion, has the opposite sign to r²SCAN+rVV10.", "zero_point_term_to_add_eV": {"r²SCAN+rVV10": 0.03}}, {"quantity": "reaction energy", "definition": "The energy of the path's end less that of the reactants apart. It's negative where the step releases energy. The product is the minimum in which this path ends, and may not be the lowest.", "eV": {"r²SCAN+rVV10": -1.54, "HSE06-D3(BJ)": -1.48, "rev-vdW-DF2": -1.36, "RPBE": -0.87}, "agreement": "The slab's 3 methods with dispersion agree on the sign, and span 0.18 eV, or 12% of r²SCAN+rVV10's value. RPBE, without dispersion, has the same sign as r²SCAN+rVV10.", "zero_point_term_to_add_eV": {"r²SCAN+rVV10": -0.01}}, {"quantity": "reaction energy to the lowest product found", "definition": "The energy of the same bond's splitting, to the lowest product of a separate search over sites and conformers, which a learned potential proposed and DFT relaxed. No path to that product was calculated. This case's series take this value. In it C61 is bonded to H63, H62, H64 and As55; F65 is bonded to Ga49.", "eV": {"r²SCAN+rVV10": -1.71, "HSE06-D3(BJ)": -1.67, "rev-vdW-DF2": -1.52, "RPBE": -1.07}, "agreement": "The slab's 3 methods with dispersion agree on the sign, and span 0.19 eV, or 11% of r²SCAN+rVV10's value. RPBE, without dispersion, has the same sign as r²SCAN+rVV10."}], "rate_constants": {"about": "log₁₀ of rates in s⁻¹ over one saddle at one site, by harmonic transition-state theory. Each takes its method's energies, and r²SCAN+rVV10's quantum vibrations of the atoms that the zero-point terms cover, with those under 50 cm⁻¹ raised to that. The spread is that of the methods with dispersion. It isn't the whole error, since tunnelling, other paths, anharmonic motion and the other atoms' entropy are left out. None is given where a barrier is too low for the theory, or from a molecule that the method binds by under 3kT. They haven't been checked against measurements, and aren't rates of growth or etching.", "tables": [{"of": "From the gas over the saddle. It's for a free site and an ideal gas at 1 Torr, and holds while adsorbed molecules mostly desorb again. None is given where they would mostly fill the site.", "rates": [{"celsius": 25, "log10_per_second": {"r²SCAN+rVV10": -1.9, "HSE06-D3(BJ)": -5.7, "rev-vdW-DF2": -3.8, "RPBE": -14.9}, "spread_in_decades": 3.8}, {"celsius": 250, "log10_per_second": {"r²SCAN+rVV10": -0.3, "HSE06-D3(BJ)": -2.5, "rev-vdW-DF2": -1.4, "RPBE": -7.7}, "spread_in_decades": 2.2}, {"celsius": 600, "log10_per_second": {"r²SCAN+rVV10": 0.8, "HSE06-D3(BJ)": -0.5, "rev-vdW-DF2": 0.2, "RPBE": -3.6}, "spread_in_decades": 1.3}]}, {"of": "From the path's start over the saddle. The molecule can desorb instead, so this doesn't rank gases by how readily they react.", "rates": [{"celsius": 25, "log10_per_second": {"r²SCAN+rVV10": 0.6, "HSE06-D3(BJ)": -2.1, "rev-vdW-DF2": 0.7, "RPBE": null}, "spread_in_decades": 2.8}, {"celsius": 250, "log10_per_second": {"r²SCAN+rVV10": 5.0, "HSE06-D3(BJ)": 3.5, "rev-vdW-DF2": 5.1, "RPBE": null}, "spread_in_decades": 1.6}, {"celsius": 600, "log10_per_second": {"r²SCAN+rVV10": 7.4, "HSE06-D3(BJ)": 6.5, "rev-vdW-DF2": 7.4, "RPBE": null}, "spread_in_decades": 0.9}]}, {"of": "Backwards from the path's end over the saddle.", "rates": [{"celsius": 25, "log10_per_second": {"r²SCAN+rVV10": -17.3, "HSE06-D3(BJ)": -20.0, "rev-vdW-DF2": -16.2, "RPBE": -19.0}, "spread_in_decades": 3.8}, {"celsius": 250, "log10_per_second": {"r²SCAN+rVV10": -4.6, "HSE06-D3(BJ)": -6.1, "rev-vdW-DF2": -3.9, "RPBE": -5.5}, "spread_in_decades": 2.2}, {"celsius": 600, "log10_per_second": {"r²SCAN+rVV10": 2.2, "HSE06-D3(BJ)": 1.3, "rev-vdW-DF2": 2.6, "RPBE": 1.6}, "spread_in_decades": 1.3}]}]}, "states": {"about": "All of these are r²SCAN+rVV10's, unless a key names another method. An atom's number is its place in the cell, and a bonded neighbour is any atom within about 1.3 times the sum of the covalent radii, which at a saddle can be a mere contact. Energies count from the surface before the step, with any arriving gas far away. An imaginary wavenumber is from DFT's curvature along a direction that the optimiser's model gave, so its size is roughly a lower limit. Stiff vibrations are the harmonic ones above 1300 cm⁻¹, of the atoms around the reacting bonds alone. A slab's gap and edges are those of the whole thin slab at its k-points, surface states and underside included, so they aren't the material's own. Those points omit Γ, so they can overstate even the slab's gap, and serve only to compare states. Where a molecule has no bound empty level, its LUMO is a state of its box. The dipole is the whole cell's, and is positive where its positive end is on top. Bader's charges are from VASP's smooth valence density, in basins that critic2 found, and in tests lay up to 0.23 e from those of our DFT code (about 6% of Si's, and 10% of H's). ", "in_order": [{"state": "the surface before the step", "is": "a minimum", "bonded_neighbours_Å": {"Ga49": "As43 2.42, As59 2.42, As55 2.42", "As56": "Ga52 2.42, Ga50 2.42, Ga39 2.47"}, "bader_charges_e": {"Ga49": 0.65, "As56": -0.6}, "gap_eV": {"r²SCAN+rVV10": 1.69, "HSE06-D3(BJ)": 2.03}, "band_edges_from_the_vacuum_eV": {"r²SCAN+rVV10": {"highest_filled": -5.54, "lowest_empty": -3.86}, "HSE06-D3(BJ)": {"highest_filled": -5.7, "lowest_empty": -3.67}}, "dipole_e_Å": 0.0}, {"state": "the arriving gas", "is": "a molecule of CH₃F", "lengths_Å": {"F65–C61": 1.39}, "stiff_vibrations_per_cm": [1467, 1481, 1483, 3018, 3108, 3110], "bonded_neighbours_Å": {"C61": "H64 1.09, H62 1.09, H63 1.09, F65 1.39", "F65": "C61 1.39"}, "bader_charges_e": {"C61": 0.56, "F65": -0.67}, "homo_lumo_gap_eV": {"r²SCAN+rVV10": 8.3, "HSE06-D3(BJ)": 9.04}}, {"state": "the path's start", "is": "a minimum", "energy_eV": -0.46, "lengths_Å": {"F65–C61": 1.42, "Ga49–F65": 2.28, "As56–C61": 3.99}, "stiff_vibrations_per_cm": [1454, 1464, 1466, 3045, 3152, 3163], "bonded_neighbours_Å": {"Ga49": "F65 2.28, As43 2.42, As59 2.43, As55 2.43", "As56": "Ga52 2.42, Ga50 2.42, Ga39 2.48", "C61": "H64 1.09, H63 1.09, H62 1.09, F65 1.42", "F65": "C61 1.42, Ga49 2.28"}, "bader_charges_e": {"Ga49": 0.77, "As56": -0.63, "C61": 0.45, "F65": -0.69, "sum over the atoms from the gas": -0.02}, "gap_eV": {"r²SCAN+rVV10": 1.69, "HSE06-D3(BJ)": 2.04}, "dipole_e_Å": 0.4}, {"state": "the saddle", "is": "a saddle", "energy_eV": 0.2, "lengths_Å": {"F65–C61": 1.79, "Ga49–F65": 1.96, "As56–C61": 2.59}, "imaginary_wavenumber_per_cm": 490, "stiff_vibrations_per_cm": [1352, 1392, 3095, 3292, 3304], "bonded_neighbours_Å": {"Ga49": "F65 1.96, As59 2.43, As55 2.45, As43 2.50", "As56": "Ga52 2.42, Ga50 2.42, Ga39 2.51", "C61": "H64 1.08, H63 1.08, H62 1.08, F65 1.79", "F65": "C61 1.79, Ga49 1.96"}, "bader_charges_e": {"Ga49": 0.91, "As56": -0.62, "C61": 0.06, "F65": -0.65, "sum over the atoms from the gas": -0.24}, "gap_eV": {"r²SCAN+rVV10": 1.69, "HSE06-D3(BJ)": 2.04}, "dipole_e_Å": 0.08}, {"state": "the path's end", "is": "a minimum", "energy_eV": -1.54, "lengths_Å": {"F65–C61": 3.12, "Ga49–F65": 1.82, "As56–C61": 1.96}, "stiff_vibrations_per_cm": [1439, 1459, 3011, 3114, 3137], "bonded_neighbours_Å": {"Ga49": "F65 1.82, As59 2.46, As55 2.47, As43 2.48", "As56": "C61 1.96, Ga52 2.44, Ga50 2.46, Ga39 2.50", "C61": "H62 1.09, H64 1.09, H63 1.09, As56 1.96", "F65": "Ga49 1.82"}, "bader_charges_e": {"Ga49": 1.04, "As56": -0.25, "C61": -0.32, "F65": -0.76, "sum over the atoms from the gas": -0.87}, "gap_eV": {"r²SCAN+rVV10": 1.66, "HSE06-D3(BJ)": 2.02}, "dipole_e_Å": -0.05}]}, "structures": {"about": "Positions in Å of the reacting groups and the atoms that hold them, with the vacuum along +z. The minima and saddles are r²SCAN+rVV10's. The slab is periodic in its plane, so two bonded atoms may be printed a cell apart.", "the path's start": "Ga39 5.98 -2.85 12.31; As43 3.99 -1.42 12.22; Ga49 3.99 0.33 13.89; Ga50 3.99 -5.24 13.80; Ga52 7.99 -5.25 13.80; As55 5.99 1.59 14.46; As56 5.99 -4.06 14.47; As59 2.00 1.60 14.48; C61 4.76 -1.06 16.79; H62 4.50 -0.14 17.30; H63 5.80 -1.07 16.47; H64 4.52 -1.94 17.39; F65 3.95 -1.15 15.63", "the saddle": "Ga39 5.96 -2.86 12.27; As43 3.99 -1.37 12.31; Ga49 3.97 0.35 14.12; Ga50 3.93 -5.34 13.77; Ga52 8.09 -5.30 13.80; As55 6.01 1.66 14.47; As56 6.00 -4.22 14.37; As59 1.96 1.66 14.49; C61 5.00 -2.13 15.53; H62 5.15 -2.42 16.57; H63 5.79 -1.61 15.02; H64 4.18 -2.57 14.99; F65 4.04 -0.65 15.81", "the path's end": "Ga39 5.95 -2.77 12.18; As43 3.97 -1.36 12.27; Ga49 3.96 0.20 14.20; Ga50 3.80 -5.35 13.82; Ga52 8.17 -5.37 13.77; As55 5.96 1.61 14.51; As56 6.01 -4.31 14.15; As59 1.98 1.63 14.49; C61 6.16 -3.13 15.72; H62 6.11 -3.74 16.62; H63 7.14 -2.65 15.65; H64 5.36 -2.39 15.70; F65 3.90 -0.99 15.57"}, "run_times": ["search for the step's paths with the learned potential PET-MAD and D3(BJ) (65 atoms): 712 s on 16 vCPUs (AMD EPYC).", "starts for a second search with the learned potential PET-MAD and D3(BJ) (65 atoms): 204 s on 8 vCPUs (AMD EPYC).", "searches for saddles and their ends with a learned potential, and not DFT (65 atoms): 100 s on one shared H100.", "single points on a second search's paths with the learned potential PET-MAD and D3(BJ) (65 atoms): 50 s on 4 vCPUs (AMD EPYC).", "r²SCAN+rVV10 relaxation in VASP, with the learned potential PET-MAD choosing the steps, 8 runs (60 to 65 atoms): 492 to 7,495 s each on 32 vCPUs (AMD EPYC, Intel Xeon).", "r²SCAN+rVV10 single point in VASP, after a rough start in RPBE, 10 runs (60 to 65 atoms): 369 to 814 s each on 32 vCPUs (AMD EPYC, Intel Xeon).", "r²SCAN+rVV10 relaxation of a molecule in VASP, with the learned potential PET-MAD choosing the steps (5 atoms): 391 s on 8 vCPUs (AMD EPYC).", "r²SCAN+rVV10 single point of a molecule in VASP, after a rough start in RPBE (5 atoms): 122 s on 8 vCPUs (AMD EPYC).", "r²SCAN+rVV10 search for saddles and their ends in VASP, with the learned potential PET-MAD choosing the steps (65 atoms): 32,099 s on 32 vCPUs (AMD EPYC).", "rev-vdW-DF2 single point in VASP, after a rough start in RPBE, 5 runs (60 to 65 atoms): 323 to 967 s each on 32 vCPUs (AMD EPYC, Intel Xeon).", "RPBE single point in VASP, after a rough start in RPBE, 5 runs (60 to 65 atoms): 283 to 832 s each on 32 vCPUs (AMD EPYC, Intel Xeon).", "HSE06-D3(BJ) single point in VASP, after a rough start in RPBE, 5 runs (60 to 65 atoms): 1,907 to 3,028 s each on 32 vCPUs (AMD EPYC, Intel Xeon).", "rev-vdW-DF2 single point of a molecule in VASP, after a rough start in RPBE (5 atoms): 35 s on 8 vCPUs (AMD EPYC).", "RPBE single point of a molecule in VASP, after a rough start in RPBE (5 atoms): 16 s on 8 vCPUs (AMD EPYC).", "HSE06-D3(BJ) single point of a molecule in VASP, after a rough start in RPBE (5 atoms): 29 s on 8 vCPUs (AMD EPYC).", "r²SCAN+rVV10 force constants by finite differences in VASP, 4 runs (60 to 65 atoms): 8,796 to 19,218 s each on 32 vCPUs (AMD EPYC).", "r²SCAN+rVV10 force constants by finite differences in VASP (5 atoms): 581 s on 8 vCPUs (AMD EPYC)."]}